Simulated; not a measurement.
{"formula": "NaGaBr4", "space_group": "Pnma", "property": "orbital make-up of the electronic states", "method": {"name": "r²SCAN+rVV10, with Löwdin's projections of the states", "program": "our DFT code", "known_error": "In our tests on 61 crystals, our DFT code and VASP agreed within 0.05 eV on a centre and 1 point on a share nine times in ten, but another choice of orbitals often changes a share by 10 to 60% of itself, and typically moves a centre by 0.1 eV, or by 0.3 for an early metal's d and 0.7 for a metal's p."}, "notes": ["Our DFT code projects the states on free atoms' orbitals, made orthogonal by Löwdin's method, and our own script averages over energy, so counts and shares are approximate.", "A shell's centre is the mean energy of the middle 80% of its filled states, over all its element's atoms, and its marks are the means around their 10% and 90% points. Its count includes its share of the bonds, so a formally empty shell has one too.", "Energies are from the valence-band top, and states are counted down to −17 eV. A shell may have gaps between its marks, so its centre is a mean and needn't be a level. Weight in a distant band can pull a mark far out, and the centre too.", "The shares of the highest filled and the lowest empty state are means over any states that are degenerate with them. Those within 0.3 eV can differ, since a flatter band nearby can outweigh that state.", "The rest of the states lies in shells that aren't named, such as most elements' outer s, or in no orbital, as between the atoms. Most metals' empty p shells aren't projected on, so their neighbours' counts and shares take in part of that weight.", "These states are calculated without spin–orbit coupling, which would split Br 4p.", "The remaining notes are on the crystal's structure and ground state.", "The gap of a halide in r²SCAN+rVV10 is typically 25 to 35% too narrow, by our tests."], "values": {"filled_shells": {"Ga 4s": {"electrons_per_atom": 0.9, "centre_eV": -6.85, "lower_mark_eV": -14.2, "upper_mark_eV": -5.2}, "Ga 4p": {"electrons_per_atom": 1.6, "centre_eV": null, "lower_mark_eV": null, "upper_mark_eV": -2.0}, "Br 4p": {"electrons_per_atom": 5.4, "centre_eV": -1.28, "lower_mark_eV": -3.2, "upper_mark_eV": -0.3}}, "shares_within_0.3_eV_of_the_valence_band_top_percent": {"Br 4p": 99, "the rest": 1}, "shares_within_0.3_eV_of_the_conduction_band_bottom_percent": {"Ga 4s": 40, "Br 4p": 37, "Ga 4p": 2, "the rest": 21}, "shares_of_the_highest_filled_state_percent": {"Br 4p": 99, "the rest": 1}, "shares_of_the_lowest_empty_state_percent": {"Ga 4s": 35, "Br 4p": 31, "Ga 4p": 1, "the rest": 33}}, "structure": {"cell": {"a": 13.708, "b": 7.376, "c": 7.336}, "sites": [["Na", "4c", 0.153, 0.25, 0.0503], ["Ga", "4c", 0.3992, 0.25, 0.2972], ["Br", "4c", 0.037, 0.25, 0.3854], ["Br", "4c", 0.4476, 0.25, 0.6034], ["Br", "8d", 0.2008, 0.4987, 0.7346]], "relaxed_in": "r²SCAN+rVV10", "starting_structure": "a calculated one from the Materials Project"}, "ground_state": {"method": "r²SCAN+rVV10", "program": "our DFT code", "energy_above_hull_meV_per_atom": 0, "magnetic_order": "none"}, "notes_on_the_results": {"notes": ["Part of Ga 4p lies far down, among the s bands, which pull its lower mark down to −13.9 eV, and can pull its centre too, which comes out at −5.82 eV, so neither is given as a value."]}, "run_times": {"this_property": ["Our DFT code, r²SCAN+rVV10 single point with density of states (24 atoms, 48 k-points, 256-point k-mesh for the density of states): 67 s on 16 vCPUs (AMD EPYC)."]}}